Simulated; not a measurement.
{"formula": "Y6Co2Pd", "space_group": "Immm", "property": "magnetic ordering temperature, exchange couplings and magnons", "method": {"name": "r²SCAN linear response, with a classical Monte Carlo", "program": "The DFT code and UppASD 6.0.2"}, "notes": ["The spins are turned slightly, with all the electrons free to relax, and the energy is mapped on E = −Σ J e·e over pairs of unit vectors, so a positive J favours parallel spins.", "The Curie–Weiss temperature is much rougher than an ordering temperature, and can have the wrong sign where couplings compete.", "A coupling's neighbours are the number of such pairs that an atom of its first site has, on average.", "An element's sites are numbered as they come in the structure.", "The remaining notes are on the crystal's structure and ground state.", "r²SCAN puts the magnetic metals Cr, Fe and Co too low in energy beside many of their compounds, so one that has been made can seem unstable, most of all where that element is among its competing phases.", "r²SCAN can give a metal moments that are too large, or that the real one lacks, and can choose the wrong order."], "caution": "Some of these results are doubtful; see the notes after them.", "structure": {"cell": {"a": 9.519, "b": 9.454, "c": 9.746}, "sites": [["Y", "8l", 0, 0.1799, 0.1711], ["Y", "8m", 0.3135, 0, 0.2504], ["Y", "8n", 0.3229, 0.2695, 0], ["Co", "4e", 0.1683, 0, 0], ["Co", "4i", 0, 0, 0.3908], ["Pd", "2b", 0, 0.5, 0.5], ["Pd", "2d", 0.5, 0, 0.5]], "relaxed_in": "r²SCAN", "starting_structure": "a calculated one from the Alexandria database"}, "values": {"curie_temperature_K": 235, "mean_field_temperature_K": 553, "curie_weiss_temperature_K": 325, "model_keeps_the_order": true, "magnon_bandwidth_meV": 625, "mean_spins_with_what_they_induce_μB": {"Co1": 0.88, "Co2": 0.9}, "chief_couplings": [{"pair": "Co2–Co2", "distance_Å": 2.13, "neighbours": 1, "spins": "parallel", "J_meV": 116.0}, {"pair": "Co1–Co1", "distance_Å": 3.2, "neighbours": 1, "spins": "parallel", "J_meV": 43.8}, {"pair": "Co1–Co1", "distance_Å": 6.31, "neighbours": 1, "spins": "parallel", "J_meV": 20.0}, {"pair": "Co1–Co2", "distance_Å": 4.13, "neighbours": 2, "spins": "opposed", "J_meV": -9.5}, {"pair": "Co1–Co2", "distance_Å": 5.78, "neighbours": 4, "spins": "opposed", "J_meV": -3.1}, {"pair": "Co1–Co2", "distance_Å": 6.15, "neighbours": 2, "spins": "opposed", "J_meV": 4.1}]}, "ground_state": {"method": "r²SCAN", "program": "dft", "energy_above_hull_meV_per_atom": 44, "magnetic_order": "ferrimagnetic", "kind_of_order_is_decided_in_this_method": false}, "notes_on_the_results": {"notes": ["In this calculation it is a metal. The moment on Y1 (0.14 μB) counts as induced, and not as a spin. Induced moments are by Hirshfeld's partitioning. The spins of Co1 are given the atoms' own moments, by Hirshfeld's partitioning, since the DFT code's figure for the moment that turns with each is much smaller, or of the other sign. The magnons depend on that choice, and are rough.", "All of one atom's couplings add up to: Co1 +98.5, Co2 +158 meV. In such a sum each counts as positive where it favours this order. The model fades them out between 12 and 24 Å, and each sum is of the faded ones, though the chief couplings are given whole. In the model, parallel spins lie 23 meV per spin above this order, with the structure held.", "In the model this order is stable against every small turn, so no spiral, canting or other order lies lower. But the DFT code, with all the couplings that its k-mesh gives and none faded out, warned that the order is unstable. So it is doubtful that the order holds, though the model keeps it.", "Moments this small change their size as they turn, which the model leaves out, so the temperatures may be wrong by a factor of two or more.", "The magnons are from linear spin-wave theory without anisotropy, and no stiffness is given for the long waves, since it would rest on the net moment, and these spins don't add up to the crystal's. The higher magnons would be broadened by the electrons' spin flips. The model holds these small moments at a fixed size, so its magnons may be far off.", "The response is on a k-mesh of 216 points, with a smearing of 0.1 eV.", "A metal's distant couplings converge slowly. In our test on 142 metals of up to 16 atoms, by the force theorem, a k-mesh 1.5 times as fine, with the couplings faded out by 36 Å, changed the mean-field temperature by a median 1%. It changed those stiffnesses and magnon speeds that we would give as values by a median 3%, and one in ten by over 14%, and it reversed the order's stability against small turns in 9 of the metals.", "The remaining notes are on the crystal's structure and ground state.", "The magnetic order is undecided, since the lowest states are too close to rank with confidence."]}, "run_times": {"this_property": ["r²SCAN single point (18 atoms, 32 k-points, spin-polarised, light settings): 50 s on 4 vCPUs (Intel Xeon).", "r²SCAN single point with exchange couplings (18 atoms, 6×6×6 k-mesh, spin-polarised): 14 min on 16 vCPUs (Intel Xeon).", "UppASD, classical Heisenberg Monte Carlo temperature scan with the model's ground state and spin waves (4 spins and 1,050 couplings per cell, supercells of some thousands of spins): 4.7 min on 2 vCPUs (AMD EPYC).", "Together these used 4.0 vCPU-hours."]}}